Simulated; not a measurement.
{"formula": "Cr2Ir3B5", "space_group": "Imm2", "property": "magnetic moments under pressure", "method": {"name": "r²SCAN, from cells of slightly less and more volume with the shape and atoms relaxed, at 0 K", "program": "dft", "known_error": "In our tests of r²SCAN on three strongly magnetic metals, the net moment's fall with pressure was within 12% of the measured one in two of them, but three times too small in YFe₂, and in 29 crystals whose d ln m/d ln V was 1 or more, another meta-GGA found no magnetic order in half, and typically differed by a factor of two in the rest."}, "notes": ["The values leave out spin–orbit coupling.", "The remaining notes are on the crystal's structure and ground state.", "r²SCAN puts the magnetic metals Cr, Fe and Co too low in energy beside many of their compounds, so one that has been made can seem unstable, most of all where that element is among its competing phases.", "r²SCAN can give a metal moments that are too large, or that the real one lacks, and can choose the wrong order."], "caution": "The crystal's structure or ground state is in some doubt; see the notes after the results.", "values": {"log_moment_slope_with_log_volume": 4.57, "hydrostatic_bulk_modulus_GPa": 261}, "structure": {"cell": {"a": 2.848, "b": 15.294, "c": 4.577}, "sites": [["Cr", "4d", 0, 0.3454, 0], ["Ir", "2a", 0, 0, 0.4876], ["Ir", "4d", 0, 0.0943, -0.0028], ["B", "2b", 0, 0.5, 0.3322], ["B", "4d", 0, 0.2197, 0.2007], ["B", "4d", 0, 0.221, 0.7997]], "relaxed_in": "r²SCAN", "starting_structure": "a guess, made by putting other elements into another crystal's structure, and relaxing or resizing it with learned potentials"}, "ground_state": {"method": "r²SCAN", "program": "dft", "energy_above_hull_meV_per_atom": 42, "magnetic_order": "antiferromagnetic"}, "notes_on_the_results": {"notes": ["With 2% less and more volume (steps of 0.02 in ln V), and the shape and atoms relaxed, in the same magnetic order, the pressure changes by +5.48 and −4.96 GPa, which is a bulk modulus of 261 GPa. Each 1% of volume changes a by 0.39%, b by 0.22% and c by 0.39%.", "The integral of the spin density's size, which is 0.36 μB per atom, changes by −9.23% when squeezed and by +9.05% when stretched, so d ln m/d ln V is 4.57.", "The remaining notes are on the crystal's structure and ground state.", "In its magnetic order, a distortion strains the crystal by up to 0.2%, which is averaged out in the structure that is given."]}, "run_times": {"this_property": ["r²SCAN relaxation in a fixed cell, 7 runs (20 atoms, 540 k-points, spin-polarised): from 62 s (2 steps) to 2.2 min (5 steps) on 16 vCPUs, summing to 11 min."]}}